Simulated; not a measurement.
{"formula": "YSbSe3", "space_group": "P2_1/m", "property": "Seebeck coefficient against doping and temperature", "of": {"carriers": "holes"}, "method": {"name": "Boltzmann equation at a constant relaxation time, on r²SCAN's bands with spin–orbit coupling and without rVV10", "program": "The DFT code and BoltzTraP2 26.3.1", "known_error": "In our only tests with gaps over 1 eV in r²SCAN, on three oxides and TiCoSb, whose gaps reach 2.2 eV, it fell short of all 14 measured coefficients, typically by a third. Our checks add no k-points between the lines that a note describes, so a value can occasionally be off by several times what they show, above all where many bands cross near an edge, as in a supercell."}, "notes": ["Each mass is that of one parabolic band with as many holes and the same conductivity or Seebeck coefficient. Those are of the holes alone, and count the undoped crystal's own among them.", "The values without an axis are for grains of all orientations side by side. In so low a symmetry the axes are the conductivity's principal ones, which are found anew at each doping and temperature.", "While one sign of carrier conducts, the coefficient depends on how the relaxation time changes with energy, and not on its length. The second set of values has scattering in proportion to the density of states, which in doped crystals missed measurements by more, nearly always falling short, and sometimes had the wrong sign.", "The highest power factor is sought among the dopings of 10¹⁷ to 10²¹ per cm³ that give the coefficient the carriers' own sign, and leave the Fermi level within 0.5 eV of the gap.", "Doping only moves the Fermi level in the static crystal's bands, which is crude at 10²¹ per cm³. Phonon drag and polarons are left out, and whether the crystal can be so doped or so heated isn't calculated.", "The remaining notes are on the crystal's structure and ground state.", "Without spin–orbit coupling, a narrow gap in r²SCAN+rVV10 of a compound of Sb, Te, Hg or Tl can be too wide as well as too narrow."], "caution": "Some of these results are doubtful; see the notes after them.", "values": {"net_doping_per_cm3": [1e+18, 1e+19, 1e+20, 1e+21], "seebeck_coefficient_microvolt_per_K": {"300 K": [478, 282, 106, 30], "600 K": [567, 370, 184, 58], "900 K": [544, 426, 236, 86]}, "seebeck_coefficient_with_scattering_by_density_of_states_microvolt_per_K": {"300 K": [444, 248, 66, 13], "600 K": [513, 316, 124, 21], "900 K": [471, 363, 171, 34]}, "seebeck_coefficient_by_axis_microvolt_per_K": {"best conducting": {"300 K": [475, 278, 102, 43], "600 K": [556, 359, 170, 78], "900 K": [556, 407, 214, 107]}, "second": {"300 K": [467, 270, 89, 14], "600 K": [540, 417, 230, 28], "900 K": [500, 474, 282, 51]}, "third": {"300 K": [506, 310, 137, 27], "600 K": [614, 342, 152, 59], "900 K": [589, 397, 207, 92]}}, "conductivity_over_relaxation_time_1e18_per_ohm_m_s": {"300 K": [0.039, 0.39, 3.5, 20], "600 K": [0.033, 0.33, 3.0, 19], "900 K": [0.03, 0.27, 2.6, 18]}, "conductivity_over_relaxation_time_by_axis_1e18_per_ohm_m_s": {"best conducting": {"300 K": [0.059, 0.58, 5.1, 30], "600 K": [0.047, 0.47, 4.2, 29], "900 K": [0.039, 0.37, 3.4, 27]}, "second": {"300 K": [0.036, 0.35, 2.9, 22], "600 K": [0.026, 0.26, 2.7, 20], "900 K": [0.031, 0.27, 2.8, 18]}, "third": {"300 K": [0.022, 0.22, 2.5, 7.9], "600 K": [0.026, 0.26, 2.2, 8.5], "900 K": [0.02, 0.19, 1.7, 8.8]}}, "undoped_seebeck_coefficient_microvolt_per_K": {"600 K": -151, "900 K": -142}, "undoped_seebeck_coefficient_with_scattering_by_density_of_states_microvolt_per_K": {"600 K": -168, "900 K": -215}, "undoped_seebeck_coefficient_by_axis_microvolt_per_K": {"best conducting": {"600 K": -588, "900 K": -392}, "second": {"600 K": 122, "900 K": 49}, "third": {"600 K": 928, "900 K": 667}}, "undoped_conductivity_over_relaxation_time_1e18_per_ohm_m_s": {"600 K": 0.00031, "900 K": 0.014}, "undoped_conductivity_over_relaxation_time_by_axis_1e18_per_ohm_m_s": {"best conducting": {"600 K": 0.00049, "900 K": 0.023}, "second": {"600 K": 0.00034, "900 K": 0.014}, "third": {"600 K": 0.00011, "900 K": 0.004}}, "undoped_carriers_of_each_sign_per_cm3": {"600 K": 4100000000000000.0, "900 K": 2e+17}, "fermi_level_below_the_valence_band_top_eV": {"300 K": [-0.08, -0.02, 0.07, 0.3], "600 K": [-0.22, -0.1, 0.04, 0.29], "900 K": [-0.39, -0.21, -0.02, 0.27]}, "conductivity_mass_in_electron_masses": {"300 K": [0.73, 0.73, 0.8, 1.4], "600 K": [0.86, 0.86, 0.93, 1.5], "900 K": [1.0, 1.0, 1.1, 1.6]}, "seebeck_mass_in_electron_masses": {"300 K": [0.89, 0.88, 0.84, 1.0], "600 K": [0.88, 0.88, 0.9, 0.98], "900 K": [0.92, 0.93, 0.94, 1.0]}, "highest_power_factor_over_relaxation_time_1e10_W_per_m_K2_s": {"300 K": 4.3, "600 K": 11, "900 K": 17}, "doping_at_that_power_factor_per_cm3": {"300 K": 5e+19, "600 K": 2e+20, "900 K": 3e+20}, "seebeck_coefficient_at_that_power_factor_microvolt_per_K": {"300 K": 156, "600 K": 149, "900 K": 155}, "gap_of_these_bands_eV": 1.02}, "structure": {"cell": {"a": 7.237, "b": 4.044, "c": 9.69, "beta": 90.37}, "sites": [["Y", "2e", 0.0745, 0.25, 0.1839], ["Sb", "2e", 0.4128, 0.25, 0.7979], ["Se", "2e", 0.1, 0.25, 0.6569], ["Se", "2e", 0.4211, 0.25, 0.3424], ["Se", "2e", 0.7718, 0.25, 0.9921]], "relaxed_in": "r²SCAN+rVV10", "starting_structure": "a calculated one from the Alexandria database"}, "ground_state": {"method": "r²SCAN+rVV10", "program": "dft", "energy_above_hull_meV_per_atom": 30, "magnetic_order": "none"}, "notes_on_the_results": {"notes": ["The undoped crystal's own electrons and holes change the coefficient by 10 μV/K or more up to 10¹⁸ per cm³ at 900 K, and the second set's often at heavier doping and lower temperature too. Those values hang on the gap, and on giving electrons and holes the same relaxation time. r²SCAN usually makes a gap too narrow. HSE06 gives these bands a gap of 1.27 eV.", "The bands have a gap of 1.02 eV, against a gap of 1.07 eV without spin–orbit coupling.", "Within 0.3 eV of their top, the valence bands have maxima at the zone-boundary point k = (0.5, 0, 0) (one valley). Here k is in the reciprocal axes of the conventional cell. Valleys with a barrier of under 15 meV between them count as one. Where two bands cross, the interpolation can make the crossing look like a valley.", "The sums count the calculated bands' states within 1.2 eV of the band edges, with BoltzTraP2's limit on the Fermi function's argument (fd._FD_XMAX) set to 60. For the second set, our script finds the mean squared velocity at each energy in bins of 0.005 meV, on up to eight randomly shifted k-meshes.", "BoltzTraP2 interpolated the bands from 1,315 k-points that symmetry leaves distinct, and misses further points near the edges by about 1 meV. The crystal's lattice planes lie up to 9.7 Å apart, so each k-point near a band edge was put on a line of 16 across the zone, at right angles to those planes. As a check, the sums were repeated with lines of half as many, and with a Fourier series that is smoother from one line to the next, each time with other random shifts. That changes the given tables of Seebeck coefficients and conductivities by 1% or less, with a coefficient's size taken as at least 86 μV/K and at most 500.", "The undoped values hang on the gap, and the coefficient above all on the assumption that electrons and holes have the same relaxation time. At 600 K they hold only for a perfect crystal, since a real one's defects can outnumber so few carriers. At 300 K so few carriers cross the gap that they aren't given."]}, "run_times": {"this_property": ["r²SCAN single point, 2 runs (10 atoms): 13 s (36 k-points) and 20 s (140 k-points) on 4 vCPUs (AMD EPYC).", "r²SCAN single point with band energies (10 atoms, 36 k-points, bands at 86 k-points): 12 s on 16 vCPUs (AMD EPYC).", "r²SCAN single point with band energies, 2 runs (10 atoms, 36 k-points): 12 s (bands at 22 k-points) and 22 s (bands at 29 k-points) on 4 vCPUs (AMD EPYC).", "r²SCAN+SOC single point with band energies, 3 runs (10 atoms, 36 k-points): from 23 s (bands at 44 k-points) to 46 s (bands at 214 k-points) on 16 vCPUs (AMD EPYC), summing to 1.9 min.", "r²SCAN+SOC single point with band energies, 4 runs (10 atoms, 36 k-points, bands at 242 k-points): 85 s to 3.5 min each on 16 vCPUs (Intel Xeon), summing to 10 min.", "BoltzTraP2, band interpolation and Boltzmann transport, 3 runs (10 atoms, 8 bands): from 16 s (664 irreducible k-points) to 33 s (1,315 irreducible k-points) on 4 vCPUs (AMD EPYC), summing to 67 s.", "BoltzTraP2, band interpolation and search for valleys (10 atoms, 8 bands, 353 irreducible k-points): 3 s on 4 vCPUs (Intel Xeon).", "Together these used 3.4 vCPU-hours."]}}